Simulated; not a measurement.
{"series": "Added F atoms in amorphous In–Ga–Zn oxide (In:Ga:Zn = 10:1:1)", "what_changes": "the site", "about": "These values are gathered from the members' own records, and the series may have further members that aren't given here. A pair of members is compared in the methods that have both. The methods disagree on it if two put it in opposite orders, each by more than any stated margin, and it's otherwise too close to tell if one is within that margin. Signs are counted likewise. A percentage is null where the mean size is within the margin. Agreement between methods doesn't show that they're right.", "quantities": [{"quantity": "the formation energy at charge −1, in eV", "methods_and_checks": ["Plane-wave PAW DFT in our DFT code, in periodic amorphous cells of about 72 metal atoms that a learned potential quenched and r²SCAN relaxed. r²SCAN found the structures, and the hybrids are single points there. DD-PBE0 has 1/ε∞ of exact exchange, and HISS is a double range-separated hybrid. Each site is an O that was chosen at random, apart from its cell's others. \"HSE06, relaxed\" is no single point, but has each structure converged again in HSE06. At each charge DFT relaxed starting structures about the site. Where a first round of those gave a form of the wanted sort, with an even number of electrons, a learned potential proposed more. The lowest form of that sort was taken, which needn't be the lowest in the cell. Where hops were searched, it then settled, step by step, into any lower minimum that it reaches with its charge kept, either over less than 0.2 eV or, if that minimum is no hop away, by a way no higher than its lowest hop. The film wasn't annealed about it. Only the ion F⁻ was searched, between the film's atoms or in the place of an O that it pushes out. The first starts lay within about 3.5 Å of the chosen O, and were followed wherever they relaxed to. A formation energy has the Fermi level at the same method's conduction edge, counts F from ½F₂ at rest, and has Kumagai and Oba's correction for a charge's images. A site that has no such form, as one that traps nothing, has no value. At 30 sites of ten such defects in three compositions, r²SCAN's search was repeated with up to twice the starts and other random shakes. Of their 55 forms, 51 kept their energy within 0.05 eV. The other four differed by 0.3 to 0.5 eV (20 to 35% of r²SCAN's mean gap), two each way, so a search can miss a lower form. In cells four times as large, relaxed again in r²SCAN at the lower cutoff and with no new search, 55 formation energies moved by 0.13 eV, and 39 levels by 0.12 (root mean squares; both about 9% of that gap). Those of charged added O, of two holes and of two trapped electrons moved by up to 0.5. At the same structures, 16 r²SCAN levels differed in VASP by 0.04 eV, and 47 formation energies by 0.08 (root mean squares; 3 and 6% of that gap). No energy or level of this defect in an amorphous film was compared with a measurement, so those and their trends with composition are unchecked. In crystals, the enthalpies of making ZnF₂ and GaF₃ from their metals' oxides and F₂, with O₂ given off, were compared with measured ones, at 298 K and with r²SCAN's harmonic modes. HSE06's were 2.5% off (0.05 eV for each F; a root mean square), within our bar of 0.2 eV, r²SCAN's and DD-PBE0's 3%, and HISS's 6%. HSE06's gap of amorphous InGaZnO₄ is 21% under measured ones, and DD-PBE0's and HISS's are 8 to 9% over."], "members": [{"member": "cell 1, site 130", "note": "Its own metals are In2Zn.", "r²SCAN": -2.68, "HSE06": -2.57, "DD-PBE0": -2.89, "HISS": -3.22, "HSE06, relaxed": -2.6}, {"member": "cell 1, site 141", "note": "Its own metals are In2Zn.", "r²SCAN": -3.07, "HSE06": -2.98, "DD-PBE0": -3.29, "HISS": -3.61, "HSE06, relaxed": -3.02}, {"member": "cell 2, site 77", "note": "Its own metals are In3Ga.", "r²SCAN": -2.51, "HSE06": -2.43, "DD-PBE0": -2.75, "HISS": -3.16, "HSE06, relaxed": -2.48}, {"member": "cell 2, site 94", "note": "Its own metals are In3.", "r²SCAN": -3.05, "HSE06": -2.91, "DD-PBE0": -3.23, "HISS": -3.57, "HSE06, relaxed": -2.93}, {"member": "cell 3, site 150", "note": "Its own metals are In3.", "r²SCAN": -2.39, "HSE06": -2.31, "DD-PBE0": -2.62, "HISS": -3.04, "HSE06, relaxed": -2.33}, {"member": "cell 3, site 87", "note": "Its own metals are In2Zn.", "r²SCAN": -2.93, "HSE06": -2.78, "DD-PBE0": -3.1, "HISS": -3.43, "HSE06, relaxed": -2.8}, {"member": "cell 4, site 117", "note": "Its own metals are In3.", "r²SCAN": -2.97, "HSE06": -2.85, "DD-PBE0": -3.17, "HISS": -3.48, "HSE06, relaxed": -2.89}, {"member": "cell 4, site 130", "note": "Its own metals are In2.", "r²SCAN": -2.97, "HSE06": -2.99, "DD-PBE0": -3.31, "HISS": -3.78}, {"member": "cell 5, site 167", "note": "Its own metals are In3Zn.", "r²SCAN": -3.19, "HSE06": -3.12, "DD-PBE0": -3.45, "HISS": -3.86, "HSE06, relaxed": -3.17}, {"member": "cell 5, site 176", "note": "Its own metals are In3Zn.", "r²SCAN": -3.19, "HSE06": -3.12, "DD-PBE0": -3.45, "HISS": -3.86, "HSE06, relaxed": -3.17}, {"member": "cell 6, site 122", "note": "Its own metals are In2.", "r²SCAN": -2.61, "HSE06": -2.44, "DD-PBE0": -2.76, "HISS": -3.0, "HSE06, relaxed": -2.48}, {"member": "cell 6, site 79", "note": "Its own metals are In2. A form of it settled lower while its hops were searched.", "r²SCAN": -3.05, "HSE06": -2.96, "DD-PBE0": -3.28, "HISS": -3.67, "HSE06, relaxed": -2.98}, {"member": "cell 7, site 116", "note": "Its own metals are In2.", "r²SCAN": -3.34, "HSE06": -3.44, "DD-PBE0": -3.75, "HISS": -4.21, "HSE06, relaxed": -3.39}, {"member": "cell 7, site 153", "note": "Its own metals are In3.", "r²SCAN": -3.2, "HSE06": -3.11, "DD-PBE0": -3.43, "HISS": -3.78}], "agreement": {"margin": 0.05, "all methods": {"on_each_member's_sign": {"agree": 14, "disagree": 0}, "on_each_pair's_order": {"agree": 75, "disagree": 4, "too_close_to_tell": 12}}, "HSE06 against r²SCAN": {"on_each_member's_sign": {"agree": 14, "disagree": 0}, "on_each_pair's_order": {"agree": 78, "disagree": 1, "too_close_to_tell": 12}, "mean_difference": 0.0814, "mean_absolute_difference_as_percent_of_the_mean_size": 3.4, "mean_absolute_difference_in_changes_between_members_as_percent_of_their_mean_size": 22.0}, "DD-PBE0 against r²SCAN": {"on_each_member's_sign": {"agree": 14, "disagree": 0}, "on_each_pair's_order": {"agree": 78, "disagree": 1, "too_close_to_tell": 12}, "mean_difference": -0.238, "mean_absolute_difference_as_percent_of_the_mean_size": 8.1, "mean_absolute_difference_in_changes_between_members_as_percent_of_their_mean_size": 22.1}, "HISS against r²SCAN": {"on_each_member's_sign": {"agree": 14, "disagree": 0}, "on_each_pair's_order": {"agree": 76, "disagree": 4, "too_close_to_tell": 11}, "mean_difference": -0.609, "mean_absolute_difference_as_percent_of_the_mean_size": 20.7, "mean_absolute_difference_in_changes_between_members_as_percent_of_their_mean_size": 43.9}, "HSE06, relaxed against r²SCAN": {"on_each_member's_sign": {"agree": 12, "disagree": 0}, "on_each_pair's_order": {"agree": 59, "disagree": 0, "too_close_to_tell": 7}, "mean_difference": 0.0617, "mean_absolute_difference_as_percent_of_the_mean_size": 2.4, "mean_absolute_difference_in_changes_between_members_as_percent_of_their_mean_size": 17.5}}}, {"quantity": "the barrier of the lowest hop found at charge −1 (F moves to another place), in eV", "methods_and_checks": ["Plane-wave PAW DFT in our DFT code, in periodic amorphous cells of about 72 metal atoms that a learned potential quenched and r²SCAN relaxed. r²SCAN found the structures, and the hybrids are single points there. DD-PBE0 has 1/ε∞ of exact exchange, and HISS is a double range-separated hybrid. Each site is an O that was chosen at random, apart from its cell's others. \"HSE06, relaxed\" is no single point, but has each structure converged again in HSE06. At each charge DFT relaxed starting structures about the site. Where a first round of those gave a form of the wanted sort, with an even number of electrons, a learned potential proposed more. The lowest form of that sort was taken, which needn't be the lowest in the cell. Where hops were searched, it then settled, step by step, into any lower minimum that it reaches with its charge kept, either over less than 0.2 eV or, if that minimum is no hop away, by a way no higher than its lowest hop. The film wasn't annealed about it. Only the ion F⁻ was searched, between the film's atoms or in the place of an O that it pushes out. The first starts lay within about 3.5 Å of the chosen O, and were followed wherever they relaxed to. A hop moves the defect by over 1.5 Å, or changes which anions are bonded to each other. It keeps its charge all the way, and in r²SCAN has a barrier back of at least 0.15 eV. Ways on which the charge leaves for a band weren't aimed at, and don't count. A move of under 2.5 Å counts only if the ion both loses a metal and gains one. Changing places with an O was hardly searched. A hop may only cross the void that it's in, and leaving that can take several times as much, so the lowest doesn't show how mobile it is. A hop's barrier is r²SCAN's highest saddle over the start, with no zero-point energy or correction for images. Where it has several, those within 0.1 eV of that one were tested too, and some lower ones, as where its prefactor is large. Its rate adds the waiting time over any of them that lengthens the wait by a quarter or more in some method. An untested one may still be the slowest. A rate is along that one way, and counts no time in any minimum but the start. A hop's end may fall further. A single hop may be undone, so these aren't the activation energies of diffusion. A hop is a site's lowest of its sort in r²SCAN, even where the defect would sooner ionise. A site has no value where none of that sort was converged, and may have none where its search suggests a lower one, so those that have one needn't be typical. Nor has it one in a method in which the hop is shallow, with a filled level at its start or a counted saddle over the conduction edge or within 0.3 eV of it. Of a site's hops that end with the same sort of bonds among anions, only the lowest counts, and none does where a lower way was left unjoined. At 14 sites of seven such defects in two compositions, r²SCAN's search was repeated with about twice the starts and paths. Two, of F and Cl in an O's place, found lower starts and hadn't ended. Of the others' 14 lowest barriers, eight stayed within 0.05 eV, and six fell, by 3 to 23%, so a lower hop is often missed. Converged again in cells four times as large, in r²SCAN at the lower cutoff, 13 barriers moved by 0.06 eV (root mean square; 4% of their mean), and one of them by about 20%. Another, which moves 26 atoms, didn't converge there. At the same structures, 94 r²SCAN barriers, none of them O₂'s, differed in VASP by 0.05 eV (root mean square; 4% of their mean), and the oxide ion's by 9%. Against the RPA at the same structures, 131 barriers of F, Cl, N₂ and the oxide ion differed by 8% in r²SCAN, 4% in HSE06, 5% in DD-PBE0 and 14% in HISS (root mean squares, over their mean of 1.3 eV). These defects' prefactors weren't tested, and nor was the harmonic approximation. We know of no measured barrier or rate that is surely this defect's, so these values are unchecked."], "members": [{"member": "cell 1, site 130", "note": "Its own metals are In2Zn.", "r²SCAN": 0.71, "HSE06": 0.7, "DD-PBE0": 0.7, "HISS": 0.7, "HSE06, relaxed": 0.69}, {"member": "cell 1, site 141", "note": "Its own metals are In2Zn.", "r²SCAN": 1.17, "HSE06": 1.27, "DD-PBE0": 1.27, "HISS": 1.42, "HSE06, relaxed": 1.26}, {"member": "cell 2, site 77", "note": "Its own metals are In3Ga.", "r²SCAN": 0.57, "HSE06": 0.56, "DD-PBE0": 0.56, "HISS": 0.54, "HSE06, relaxed": 0.6}, {"member": "cell 2, site 94", "note": "Its own metals are In3.", "r²SCAN": 2.2, "HSE06": 2.23, "DD-PBE0": 2.23, "HISS": 2.34, "HSE06, relaxed": 2.23}, {"member": "cell 3, site 150", "note": "Its own metals are In3.", "r²SCAN": 0.83, "HSE06": 0.83, "DD-PBE0": 0.84, "HISS": 0.88, "HSE06, relaxed": 0.8}, {"member": "cell 3, site 87", "note": "Its own metals are In2Zn.", "r²SCAN": 1.04, "HSE06": 1.04, "DD-PBE0": 1.04, "HISS": 1.1, "HSE06, relaxed": 1.03}, {"member": "cell 4, site 117", "note": "Its own metals are In3.", "r²SCAN": 1.18, "HSE06": 1.2, "DD-PBE0": 1.2, "HISS": 1.22, "HSE06, relaxed": 1.18}, {"member": "cell 4, site 130", "note": "Its own metals are In2.", "r²SCAN": 0.78, "HSE06": 0.96, "DD-PBE0": 0.96, "HISS": 1.18}, {"member": "cell 5, site 167", "note": "Its own metals are In3Zn.", "r²SCAN": 1.17, "HSE06": 1.33, "DD-PBE0": 1.33, "HISS": 1.55, "HSE06, relaxed": 1.35}, {"member": "cell 5, site 176", "note": "Its own metals are In3Zn.", "r²SCAN": 1.17, "HSE06": 1.33, "DD-PBE0": 1.33, "HISS": 1.54, "HSE06, relaxed": 1.35}, {"member": "cell 6, site 122", "note": "Its own metals are In2.", "r²SCAN": 0.69, "HSE06": 0.74, "DD-PBE0": 0.74, "HISS": 0.9, "HSE06, relaxed": 0.75}, {"member": "cell 7, site 116", "note": "Its own metals are In2. Its defect led to a lower form of the cell.", "r²SCAN": 1.64, "HSE06": 1.67, "DD-PBE0": 1.66, "HISS": 1.72, "HSE06, relaxed": 1.68}, {"member": "cell 7, site 153", "note": "Its own metals are In3. Its defect led to a lower form of the cell.", "r²SCAN": 0.42, "HSE06": 0.29, "DD-PBE0": 0.29, "HISS": 0.21}], "agreement": {"margin": 0.05, "all methods": {"on_each_member's_sign": {"agree": 13, "disagree": 0}, "on_each_pair's_order": {"agree": 67, "disagree": 1, "too_close_to_tell": 10}}, "HSE06 against r²SCAN": {"on_each_member's_sign": {"agree": 13, "disagree": 0}, "on_each_pair's_order": {"agree": 70, "disagree": 0, "too_close_to_tell": 8}, "mean_difference": 0.0446, "mean_absolute_difference_as_percent_of_the_mean_size": 6.5, "mean_absolute_difference_in_changes_between_members_as_percent_of_their_mean_size": 18.5}, "DD-PBE0 against r²SCAN": {"on_each_member's_sign": {"agree": 13, "disagree": 0}, "on_each_pair's_order": {"agree": 70, "disagree": 0, "too_close_to_tell": 8}, "mean_difference": 0.0446, "mean_absolute_difference_as_percent_of_the_mean_size": 6.5, "mean_absolute_difference_in_changes_between_members_as_percent_of_their_mean_size": 18.4}, "HISS against r²SCAN": {"on_each_member's_sign": {"agree": 13, "disagree": 0}, "on_each_pair's_order": {"agree": 67, "disagree": 1, "too_close_to_tell": 10}, "mean_difference": 0.133, "mean_absolute_difference_as_percent_of_the_mean_size": 16.4, "mean_absolute_difference_in_changes_between_members_as_percent_of_their_mean_size": 40.3}, "HSE06, relaxed against r²SCAN": {"on_each_member's_sign": {"agree": 11, "disagree": 0}, "on_each_pair's_order": {"agree": 47, "disagree": 0, "too_close_to_tell": 8}, "mean_difference": 0.05, "mean_absolute_difference_as_percent_of_the_mean_size": 5.4, "mean_absolute_difference_in_changes_between_members_as_percent_of_their_mean_size": 16.1}}}]}